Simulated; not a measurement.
{"reaction": "InCpMe2 → InMe2 + Cp", "what": "Loss of Cp from (cyclopentadienyl)dimethylindium as a radical, in the gas", "ligands": {"Cp": "cyclopentadienyl", "Me": "methyl"}, "about": "Each species is calculated as one uncharged molecule in vacuum, in its lowest form found, whatever its form in a real solid, liquid or vapour. Molecules are chosen to fill series, and some have never been made.", "series": ["Loss of Cp from MCpMe2 as a radical, in the gas", "Loss of X from InMe2X as a radical, in the gas", "Loss of Cp from InCpZ2 as a radical, in the gas"], "method": {"program": "The DFT code, in Gaussian basis sets, with all electrons and scalar relativity (X2C).", "structures": "Shapes, conformers and spins were searched with the learned potential OrbMol-v2. The lowest few of each spin were then relaxed in PBE0-D3(BJ), which also gave the harmonic vibrations. That used x2c-TZVPPall on C and H, and the energies' basis on other atoms.", "energies": "Single points on those structures, each with a search for lower electronic states, in x2c-TZVPPall (quadruple zeta from K on) with added diffuse functions, and with no counterpoise correction. Open shells are unrestricted, and so is a singlet where that lowers it. Each species has the spin that is lowest in ωB97M-V, which is the main method. ωB97M(2) is a double hybrid.", "CCSD(T)": "On restricted Hartree–Fock orbitals, in x2c-TZVPPall, plus MP2's change on going to x2c-QZVPPall with added diffuse functions. Hf to Hg instead have cc-pwCVTZ-PP and cc-pwCVQZ-PP, with core potentials. The valence is correlated, with any shells just under it, and the rest is frozen. It isn't extrapolated to a complete basis.", "thermal_terms": "An ideal gas at 1 bar, of rigid rotors with PBE0-D3(BJ)'s unscaled harmonic vibrations. The entropy of modes under about 100 cm⁻¹ is damped by Grimme's formula. Only one conformer counts, so entropies and free energies of floppy molecules are rough. All the methods share these terms, and the spin–orbit shift.", "charges_and_bond_orders": "Intrinsic charges and spin populations come from the DFT code's own form of intrinsic atomic orbitals, and bond orders are Wiberg–Mayer indices in similar orbitals.", "spin_orbit_coupling": "Its shift is that of self-consistent two-component PBE0, in a triple-zeta basis with spin–orbit core potentials on heavy atoms. A light degenerate radical has its first-order lowering instead, and a free F, Cl or Br atom has its hydride's shift plus that lowering (an atom's from the DFT code's built-in PBE atom)."}, "check_against_measurements": "This reaction counts as unchecked, as the check had too few cases like it. On 36 measured main-group bond enthalpies (nearly all to H, halogens or alkyls, and none of them to Ga or In), ωB97M-V is off by a mean of 10 kJ/mol (3.1%), and passes the marks that were set beforehand.", "check_of_the_search": "Of 139 random reactions that were searched again, with 2.5 times the effort and other random starts, 0 of 263 species and 2 of 32 saddles came out over 4 kJ/mol lower. The largest fall in a barrier was 41 kJ/mol (13%). The reaction enthalpies moved by a mean of 0.1 kJ/mol (0.04%). That leaves out 1 whose repeat hadn't ended.", "products_less_reactants": {"enthalpy_at_298_K_kJ_per_mol": {"ωB97M-V": 255.8, "PBE0-D3(BJ)": 249.9, "r²SCAN-D4": 240.9, "ωB97M(2)": 264.4, "CCSD(T)": 259.9}, "agreement": "The 5 values agree on its sign. They span 24 kJ/mol, or 9% of ωB97M-V's.", "its_parts_kJ_per_mol": {"ωB97M-V electronic energy": 270.1, "spin–orbit shift": -0.3, "PBE0-D3(BJ) zero-point energy": -17.3, "heating to 298 K": 3.2}, "PBE0-D3(BJ)_entropy_at_298_K_J_per_mol_K": 193, "ωB97M-V_Gibbs_energy_at_1_bar_kJ_per_mol": {"298 K": 198, "500 K": 159, "700 K": 120}, "D3(BJ)_dispersion's_part_of_PBE0's_value_kJ_per_mol": 14.0}, "the_broken_bond_in_PBE0-D3(BJ)": {"ligand": "Cp", "binds": "by 2 of its 5 possible donor atoms", "distances_Å": {"In–C": [2.388, 2.389, 2.997, 2.998, 3.315]}, "sum_of_those_bonds'_orders": 0.9, "ligand's_intrinsic_charge_e": -0.42, "ligand's_Bader_charge_e": -0.52, "electronic_energy_to_part_the_unrelaxed_fragments_kJ_per_mol": 295, "their_relaxation_afterwards_kJ_per_mol": {"the rest": -9, "the ligand": -22}}, "ceilings_on_the_rate": {"method": "A rough ceiling, as no path was searched: the equilibrium constant, times the rate at which the two products would rejoin if every collision of hard spheres 5 Å across did so, and at most kT/h. A barrier to rejoining, a change of spin or the need to line up makes the real rate lower, perhaps by powers of ten. It's the forward rate alone, in the high-pressure limit, so a small molecule at a reactor's pressure can be far slower, and a surface far faster. The rates aren't checked against measurements, and an error of 10 kJ/mol changes one 8-fold at 300 °C. The methods share their entropies, whose error can be tenfold too, and isn't in the spread.", "200 °C": {"log10_of_the_rate_per_s": {"PBE0-D3(BJ)": -7.7, "r²SCAN-D4": -6.7, "ωB97M(2)": -9.3, "CCSD(T)": -8.8}, "spread_across_methods_in_powers_of_ten": 2.6, "in_ωB97M-V": {"set_by": "the products' parting", "ΔH_kJ_per_mol": 255, "log10_of_the_prefactor_of_exp(−ΔH/RT)_per_s": 19.8}}, "300 °C": {"log10_of_the_rate_per_s": {"PBE0-D3(BJ)": -2.9, "r²SCAN-D4": -2.1, "ωB97M(2)": -4.2, "CCSD(T)": -3.8}, "spread_across_methods_in_powers_of_ten": 2.1, "in_ωB97M-V": {"set_by": "the products' parting", "ΔH_kJ_per_mol": 254, "log10_of_the_prefactor_of_exp(−ΔH/RT)_per_s": 19.7}}, "400 °C": {"log10_of_the_rate_per_s": {"ωB97M-V": 0.0, "PBE0-D3(BJ)": 0.4, "r²SCAN-D4": 1.1, "ωB97M(2)": -0.7, "CCSD(T)": -0.3}, "spread_across_methods_in_powers_of_ten": 1.8, "in_ωB97M-V": {"set_by": "the products' parting", "ΔH_kJ_per_mol": 253, "log10_of_the_prefactor_of_exp(−ΔH/RT)_per_s": 19.7}}}, "species": [{"species": "InCpMe2", "name": "(cyclopentadienyl)dimethylindium", "formula": "C7H11In", "spin": "singlet", "starts_relaxed": {"by the learned potential": 24, "by DFT, until clearly higher": 1}, "in_PBE0-D3(BJ)": {"bonds_to_the_centre": [{"ligand": "Cp", "count": 1, "binds": "by 2 of its 5 possible donor atoms", "distances_Å": {"In–C": [2.388, 2.389, 2.997, 2.998, 3.315]}, "sum_of_those_bonds'_orders": 0.9, "ligand's_intrinsic_charge_e": -0.42}, {"ligand": "Me", "count": 1, "distances_Å": {"In–C": 2.137}, "bond_order": 0.89, "relaxed_force_constant_N_per_m": 199, "ligand's_intrinsic_charge_e": -0.28}, {"ligand": "Me", "count": 1, "distances_Å": {"In–C": 2.157}, "bond_order": 0.85, "relaxed_force_constant_N_per_m": 187, "ligand's_intrinsic_charge_e": -0.31}], "angles_degrees": {"C–In–C": [134], "C–In–Cp": [110, 116]}, "centre's_charge_e": {"intrinsic": 1.0, "Bader": 1.25}, "dipole_moment_D": 1.85, "highest_filled_level_eV": -6.24, "orbital_gap_eV": 5.49, "zero_point_energy_kJ_per_mol": 403.9, "entropy_at_298_K_J_per_mol_K": 432, "strongest_harmonic_infrared_bands_[cm⁻¹,km/mol]": [[316, 35], [746, 121], [767, 93], [804, 114], [1015, 37]], "atoms_Å": "In 0.000 0.000 0.000; C -1.508 -1.817 -0.358; C -0.311 -2.085 -1.125; C 0.498 -2.936 -0.343; C -0.162 -3.197 0.861; C -1.383 -2.516 0.861; H -2.410 -1.362 -0.745; H -0.179 -1.861 -2.175; H 1.468 -3.313 -0.634; H 0.229 -3.786 1.678; H -2.111 -2.513 1.659; C 1.137 -0.112 1.806; H 0.700 0.544 2.560; H 2.162 0.208 1.619; H 1.133 -1.138 2.166; C -0.507 1.606 -1.348; H -1.128 1.230 -2.161; H -1.053 2.387 -0.818; H 0.397 2.047 -1.768"}}, {"species": "InMe2", "name": "dimethylindium", "formula": "C2H6In", "spin": "doublet", "⟨S²⟩_in_ωB97M-V": 0.754, "starts_relaxed": {"by the learned potential": 16, "by DFT, until clearly higher": 1}, "in_PBE0-D3(BJ)": {"bonds_to_the_centre": [{"ligand": "Me", "count": 2, "distances_Å": {"In–C": 2.196}, "bond_order": 0.87, "relaxed_force_constant_N_per_m": 154, "ligand's_intrinsic_charge_e": -0.31}], "angles_degrees": {"C–In–C": [118]}, "centre's_charge_e": {"intrinsic": 0.63, "Bader": 0.77}, "centre's_intrinsic_spin_population": 0.71, "dipole_moment_D": 0.25, "highest_filled_level_eV": -4.88, "orbital_gap_eV": 2.68, "zero_point_energy_kJ_per_mol": 181.3, "entropy_at_298_K_J_per_mol_K": 340, "strongest_harmonic_infrared_bands_[cm⁻¹,km/mol]": [[467, 48], [718, 47], [3043, 39], [3134, 24], [3164, 14]], "atoms_Å": "In 0.000 0.000 0.000; C 1.225 0.946 -1.559; H 1.843 1.720 -1.097; H 1.878 0.186 -1.992; H 0.613 1.384 -2.345; C 0.968 -0.555 1.892; H 0.259 -0.539 2.718; H 1.372 -1.564 1.794; H 1.788 0.138 2.093"}}, {"species": "Cp", "name": "cyclopentadienyl radical", "formula": "C5H5", "smiles": "[CH]1C=CC=C1", "spin": "doublet", "⟨S²⟩_in_ωB97M-V": 0.767}], "run_times": ["search over shapes, conformers and spins, with the learned potential OrbMol-v2, 3 runs (9 to 19 atoms): 20 to 116 s each on 4 vCPUs (AMD EPYC).", "PBE0-D3(BJ) relaxations and vibrations, in the DFT code (19 atoms): 313 s on 8 vCPUs (AMD EPYC).", "single points in four functionals, with PBE0's charges and bond orders, in the DFT code (19 atoms): 169 s on 8 vCPUs (AMD EPYC).", "PBE0-D3(BJ) relaxations and vibrations, in the DFT code, 2 runs (9 to 10 atoms): 28 to 76 s each on 4 vCPUs (AMD EPYC).", "single points in four functionals, with PBE0's charges and bond orders, in the DFT code, 2 runs (9 to 10 atoms): 54 to 70 s each on 4 vCPUs (AMD EPYC).", "PBE0 single points without and with spin–orbit coupling, in the DFT code (19 atoms): 15 s on 8 vCPUs (AMD EPYC).", "CCSD(T) in a triple-zeta basis, and MP2 in a quadruple-zeta one, in the DFT code (19 atoms): 481 s on 16 vCPUs (AMD EPYC).", "PBE0 single points without and with spin–orbit coupling, in the DFT code, 2 runs (9 to 10 atoms): 14 to 22 s each on 4 vCPUs (AMD EPYC).", "CCSD(T) in a triple-zeta basis, and MP2 in a quadruple-zeta one, in the DFT code, 2 runs (9 to 10 atoms): 49 to 66 s each on 8 vCPUs (AMD EPYC).", "PBE0-D3(BJ) single points of the two unrelaxed fragments, in the DFT code (9 atoms): 14 s on 4 vCPUs (AMD EPYC)."]}